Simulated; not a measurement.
{"formula": "NaAg5Br6", "space_group": "C2/m", "property": "relaxed structure and formation energy", "method": {"name": "r²SCAN+rVV10", "program": "dft"}, "notes": ["A learned potential took the relaxation's first steps, and DFT finished it. No distortion of lower symmetry was looked for, except any that an order of spins or orbitals brings, so the crystal may be unstable against one.", "The hull is built from a list of measured and predicted phases of these elements, in the same method. Most of those were relaxed by a learned potential and then loosely by DFT, which in a few left the potential's cell as it was.", "In our tests the cohesive energies of 22 transition metals missed by 0.4 eV per atom on average, and a compound carries its elements' errors in proportion.", "A label such as Ag1 counts that element's sites, in the structure's order.", "The formation energy is relative to bcc Na, fcc Ag and solid Br₂.", "Our list of phases has no other structure of this formula, so none was compared.", "r²SCAN+rVV10 puts Cu's and Ag's filled d levels too high, so such a compound's gap is typically 1 to 2 eV too narrow, and can close."], "structure": {"cell": {"a": 7.052, "b": 12.216, "c": 7.055, "beta": 109.41}, "sites": [["Na", "2a", 0, 0, 0], ["Ag", "2d", 0, 0.5, 0.5], ["Ag", "4g", 0, 0.3324, 0], ["Ag", "4h", 0, 0.1644, 0.5], ["Br", "4i", 0.2538, 0, 0.7477], ["Br", "8j", 0.2463, 0.3311, 0.7478]], "relaxed_in": "r²SCAN+rVV10", "before_relaxation": {"source": "a calculated one from the Alexandria database", "space_group": "C2/m", "cell": {"a": 7.184, "b": 12.43, "c": 7.187, "beta": 109.49}, "sites": [["Na", "2a", 0, 0, 0], ["Ag", "2d", 0, 0.5, 0.5], ["Ag", "4g", 0, 0.3319, 0], ["Ag", "4h", 0, 0.1637, 0.5], ["Br", "4i", 0.2548, 0, 0.745], ["Br", "8j", 0.2439, 0.33, 0.7475]]}}, "values": {"formation_energy_eV_per_atom": -0.657, "energy_above_hull_meV_per_atom": 6, "cohesive_energy_eV_per_atom": 2.81, "band_gap_eV": 1.58, "gap_is_direct": false, "least_direct_gap_eV": 1.64, "density_g_per_cm3": 6.04, "volume_Å3_per_atom": 23.89, "magnetic_order": "none", "dimensions_of_bonding": 3, "is_polar": false, "nearest_neighbours_Å": {"Ag–Br": 2.84, "Na–Br": 2.91}, "neighbours": {"Na": "6 Br (2 at 2.91 and 4 at 2.92 Å) [NaBr₆ octahedron]", "Ag1": "6 Br (2 at 2.84 and 4 at 2.88 Å) [AgBr₆ octahedron]", "Ag2": "6 Br (4 at 2.87 and 2 at 2.88 Å) [AgBr₆ octahedron]", "Ag3": "6 Br (2 at 2.86, 2 at 2.87 and 2 at 2.89 Å) [AgBr₆ octahedron]", "Br1": "5 Ag (1 at 2.84, 2 at 2.87 and 2 at 2.88 Å) and 1 Na at 2.91 Å", "Br2": "5 Ag at 2.86 to 2.89 Å and 1 Na at 2.92 Å"}, "lowest_mixture_of_other_formulas": [{"formula": "AgBr", "space_group": "Fm-3m", "share_of_atoms": 0.833, "formation_energy_eV_per_atom": -0.436, "structure_is_from": "the Materials Project"}, {"formula": "NaBr", "space_group": "Fm-3m", "share_of_atoms": 0.167, "formation_energy_eV_per_atom": -1.8, "structure_is_from": "the Materials Project"}], "energy_above_that_mixture_meV_per_atom": 6}, "notes_on_the_results": {"notes": ["Through its 6 Br, Na shares edges with 12 Ag, and corners with 6 Ag. Through their 6 Br, Ag1 and Ag3 each share edges with 2 Na and 10 Ag, and corners with 2 Na and 4 Ag (Ag–Br–Ag 178°). Through its 6 Br, Ag2 shares edges with 3 Na and 9 Ag, and corners with 6 Ag (Ag–Br–Ag 178°).", "The relaxed crystal is itself among the listed phases, one from Alexandria.", "No moments survive from a start with parallel spins.", "The band gap is indirect, from a point near k = (0.44, 0, −0.64) to Γ. The least direct gap lies at Γ. Here k is in the reciprocal axes of the conventional cell."], "on_the_method": {"known_error": "On compounds with a large volume per atom in our tests, it missed measured formation enthalpies by 0.06 eV per atom and volumes by 1.7% on average. Its competing phases and elements may have used any of our builds. Put on one zero, their energies agreed within 0.13 meV per atom in nine of ten, but about one magnetic run in fifty ended in another state."}}, "run_times": {"relaxation_and_ground_state": ["The learned potential PET-MAD, first guess at the structure, which DFT may not use (12 atoms): 8 s on 4 vCPUs (AMD EPYC).", "r²SCAN+rVV10 single point (12 atoms, 36 k-points, spin-polarised): 21 s on 4 vCPUs (Intel Xeon).", "r²SCAN+rVV10 single point (12 atoms, 135 k-points): 15 s on 16 vCPUs (Intel Xeon).", "r²SCAN+rVV10 relaxation (12 atoms, 36 k-points, 5 steps): 7 s on 16 vCPUs (Intel Xeon).", "r²SCAN+rVV10 single point with band energies, 2 runs (12 atoms, 36 k-points): 7 s (bands at 46 k-points) and 12 s (bands at 65 k-points) on 16 vCPUs (Intel Xeon).", "Together these used 13 vCPU-minutes."]}}